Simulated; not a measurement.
{"material": "TiSb₂ on InAs(001)", "family": "metallic compounds on III–V and II–VI semiconductors", "design": {"semiconductor": "InAs", "face": "(001)", "contact": "TiSb2"}, "name": "TiSb₂ on InAs(001)", "semiconductor": "InAs", "semiconductor_face": "(001)", "contact": "TiSb2", "contact_structure": "relaxed from COD 8100156", "contact_space_group": "I4/mcm", "spin": "none, so any magnetic order is left out", "terminating_element": null, "segregated_element": null, "method": "Periodic cells of alternating semiconductor and contact, each with two interfaces and its own orientation of the contact, which takes the strain. The learned potential PET-MAD chose each cell's endings and arrangement. Our DFT code then relaxed all but the semiconductor's middle in r²SCAN (PAW, 480 eV). A barrier joins r²SCAN's Fermi level to the bulk's HSE06 band edges through the electrostatic potential in that middle, with spin–orbit coupling in the valence edge. It and the interface energy are means of the cell's two interfaces. The interface energy is against the bulk semiconductor and the strained contact, whose strain energy is the learned potential's, at the chemical potentials given, which are in the middle of any range that is left free, and against the pure element for any added atoms. That with no reservoir has each cell at the potentials that favour it least, of those that the two crystals allow. A relaxation has settled once its forces are under 0.12 eV/Å and the next step promises under 0.03 eV, or once they are under 0.35 eV/Å and two steps have gained under 0.03 eV.", "check_against_measurements": {"summary": "This method failed its comparison with measurements on such contacts. Against 47 published barriers of cleanly laid contacts on III–V crystals, nearly all pure metals and two on an antimony-covered face, it was 0.30 eV off (root mean square), and 0.19 eV too low on average. The difference between two contacts on one crystal was 0.22 eV off, which is worse than the 0.17 eV of predicting none, though the difference between two semiconductors under one metal did beat that. These compounds, the ordered alloys and interface energies are unchecked. So these values are this method's, and aren't known to be a real contact's.", "properties": {}}, "notes": ["arsenic's chemical potential is against its layers as r²SCAN relaxed them, which lie much further apart than in grey arsenic", "every interface is clean and at 0 K; the search lets the outer 3 to 4 Å of each crystal mix, which for a reactive metal can take up most or all of the contact, as that may be only 11 Å thick", "the search is short and can miss the lowest arrangement, and the barriers have no image lowering or band bending", "the k-mesh is shifted to leave out the zone's centre, so states at a band's very edge aren't sampled; a negative barrier means that the Fermi level lies in the band, and its size is rough", "VASP supplied the band edges' small steps from the k-mesh to the true extrema, and the spin–orbit shift"], "caution": "Some of these results are doubtful; see the notes after them.", "electron_barrier_eV": -0.41, "hole_barrier_eV": 0.66, "hse06_band_gap_eV": 0.25, "interface_energy_J_per_m2": 0.77, "interface_energy_with_no_reservoir_J_per_m2": 1.09, "values_are": "means over the cells", "cells_without_a_result": 0, "barrier_standard_error_eV": 0.1, "barrier_standard_error_is": "from the 0.14 eV by which such a contact's cells usually scatter", "chemical_potentials_against_the_elements_eV": {"In": -0.39, "As": -0.39, "Ti": -0.63, "Sb": -0.32}, "cells": [{"contact_face": "(001)", "contact_strains_percent": [2.0, 2.0], "area_angstrom2": 93.3, "formula": "As46In40Sb32Ti21", "electron_barrier_eV": -0.49, "hole_barrier_eV": 0.74, "interface_energy_J_per_m2": 0.75, "rough_electron_barriers_at_the_semiconductors_upper_and_lower_faces_from_the_field_in_its_middle_eV": [-0.43, -0.56], "k_mesh": [4, 4, 1], "largest_force_eV_per_angstrom": 0.115, "relaxation_settled": true, "thickest_mixed_layer_angstrom": 0.3, "contact_atoms": 53, "contact_atoms_over_3.6_angstrom_from_the_semiconductors": 33, "structure_from_the_learned_potential": {"lattice_angstrom": [[4.319, 8.638, 0.0], [-8.638, 4.319, 0.0], [5.423, 2.165, 38.624]], "species": ["Ti", "Ti", "Ti", "Ti", "Sb", "Sb", "Sb", "Sb", "Sb", "Sb", "Sb", "Sb", "Ti", "Ti", "Ti", "As", "As", "As", "As", "As", "Ti", "In", "In", "In", "In", "In", "As", "As", "As", "As", "As", "In", "In", "In", "In", "In", "As", "As", "As", "As", "As", "In", "In", "In", "In", "In", "As", "As", "As", "As", "As", "In", "In", "In", "In", "In", "As", "As", "As", "As", "As", "In", "In", "In", "In", "In", "As", "As", "As", "As", "As", "In", "In", "In", "In", "In", "As", "As", "As", "As", "As", "In", "In", "In", "In", "In", "As", "As", "As", "As", "As", "In", "In", "In", "In", "In", "As", "As", "Ti", "As", "As", "As", "As", "Ti", "Ti", "Ti", "Ti", "Sb", "Sb", "Sb", "Sb", "Sb", "Sb", "Sb", "Sb", "Ti", "Ti", "Ti", "Ti", "Sb", "Sb", "Sb", "Sb", "Sb", "Sb", "Sb", "Sb", "Ti", "Ti", "Ti", "Ti", "Sb", "Sb", "Sb", "Sb", "Sb", "Sb", "Sb", "Sb"], "cartesian_positions_angstrom": [[-6.512, 6.341, -17.376], [-0.026, 8.49, -17.294], [-4.377, 10.639, -17.162], [-2.224, 4.091, -17.158], [-0.32, 5.865, -16.027], [-0.419, 2.196, -15.96], [-3.948, 6.098, -15.945], [-6.749, 3.798, -15.799], [2.389, 8.143, -15.798], [-2.611, 8.714, -15.742], [2.296, 4.577, -15.723], [-4.174, 2.424, -15.678], [-6.482, 6.335, -14.618], [-0.134, 8.311, -14.535], [-0.077, 0.022, -13.947], [-4.555, 10.612, -13.096], [0.16, 6.206, -13.078], [0.042, 10.361, -13.043], [-4.531, 6.86, -12.966], [0.28, 2.329, -12.81], [-6.46, 8.645, -12.78], [-2.285, 10.67, -11.64], [-2.134, 6.494, -11.652], [-2.157, 2.269, -11.537], [2.15, 6.91, -11.381], [-6.306, 6.179, -11.105], [-2.199, 4.396, -10.026], [-2.157, 8.584, -10.02], [2.159, 4.396, -10.043], [-6.453, 4.001, -9.808], [2.173, 8.89, -9.788], [-0.015, 4.347, -8.487], [-4.312, 8.622, -8.467], [-0.076, 8.64, -8.382], [-4.256, 4.278, -8.35], [-8.608, 4.308, -8.289], [0.004, 10.772, -6.851], [-4.324, 6.48, -6.908], [-4.324, 10.742, -6.878], [0.009, 2.212, -6.9], [-0.001, 6.465, -6.904], [2.16, 6.478, -5.344], [-2.16, 2.16, -5.344], [-2.16, 6.478, -5.344], [-2.16, 10.797, -5.344], [-6.478, 6.478, -5.344], [2.16, 8.638, -3.818], [-2.16, 4.319, -3.818], [-2.16, 8.638, -3.818], [-6.478, 4.319, -3.818], [2.16, 4.319, -3.818], [-4.319, 8.638, -2.29], [0.0, 0.0, -2.29], [0.0, 4.319, -2.29], [0.0, 8.638, -2.29], [-4.319, 4.319, -2.29], [-4.319, 10.797, -0.764], [0.0, 2.16, -0.764], [0.0, 6.478, -0.764], [-4.319, 2.16, -0.764], [-4.319, 6.478, -0.764], [-2.16, 6.478, 0.764], [-2.16, 10.797, 0.764], [-6.478, 6.478, 0.764], [2.16, 6.478, 0.764], [-2.16, 2.16, 0.764], [-2.16, 8.638, 2.29], [-6.478, 4.319, 2.29], [2.16, 4.319, 2.29], [2.16, 8.638, 2.29], [-2.16, 4.319, 2.29], [0.0, 4.319, 3.818], [0.0, 8.638, 3.818], [-4.319, 4.319, 3.818], [-4.319, 8.638, 3.818], [4.319, 8.638, 3.818], [0.0, 6.478, 5.344], [-4.319, 2.16, 5.344], [-4.319, 6.478, 5.344], [-4.319, 10.797, 5.344], [0.0, 2.16, 5.344], [-6.506, 6.519, 6.881], [2.211, 6.542, 6.963], [-2.122, 2.156, 6.89], [-2.166, 6.493, 6.775], [-2.188, 10.738, 6.801], [-6.679, 4.24, 8.3], [-2.081, 4.399, 8.346], [-2.375, 8.582, 8.349], [-6.364, 8.638, 8.51], [2.463, 8.757, 8.642], [-0.018, 8.807, 9.35], [-4.403, 4.044, 9.505], [0.089, 4.798, 9.903], [-4.353, 7.928, 10.228], [-7.949, 4.082, 10.659], [0.064, 10.67, 11.347], [1.022, 6.995, 11.521], [2.279, 9.325, 11.569], [-3.248, 10.02, 11.578], [-5.346, 5.604, 11.572], [-0.892, 3.053, 11.65], [-2.268, 6.472, 11.636], [-1.012, 8.571, 12.54], [-3.229, 4.172, 12.588], [-5.4, 10.695, 12.77], [-7.536, 6.217, 12.774], [-5.708, 8.11, 13.944], [3.565, 8.827, 14.082], [0.922, 10.157, 14.134], [-3.098, 6.834, 14.135], [-5.814, 4.323, 14.163], [0.637, 6.524, 14.228], [-0.633, 3.947, 14.225], [-2.811, 10.402, 14.251], [-1.061, 8.477, 15.487], [-3.237, 4.137, 15.515], [-5.394, 10.628, 15.574], [-7.523, 6.311, 15.556], [-1.501, 2.208, 17.054], [-3.656, 8.679, 17.042], [-3.447, 12.357, 17.059], [-1.305, 5.872, 17.03], [1.321, 4.579, 17.047], [-0.839, 11.048, 17.059], [-4.939, 6.074, 17.028], [1.518, 8.245, 17.04], [-7.546, 6.309, 18.448], [-1.072, 8.446, 18.423], [-3.224, 4.151, 18.482], [-5.393, 10.626, 18.474], [-5.831, 4.377, 19.889], [0.674, 6.531, 19.944], [0.839, 10.217, 19.94], [-5.642, 8.056, 19.923], [-3.028, 6.744, 19.957], [3.461, 8.889, 19.936], [-0.666, 3.911, 19.965], [-2.826, 10.404, 19.885]]}, "structure_relaxed_in_r2scan": {"lattice_angstrom": [[4.319, 8.638, 0.0], [-8.638, 4.319, 0.0], [5.504, 2.179, 38.615]], "species": ["Ti", "Ti", "Ti", "Ti", "Sb", "Sb", "Sb", "Sb", "Sb", "Sb", "Sb", "Sb", "Ti", "Ti", "Ti", "As", "As", "As", "As", "As", "Ti", "In", "In", "In", "In", "In", "As", "As", "As", "As", "As", "In", "In", "In", "In", "In", "As", "As", "As", "As", "As", "In", "In", "In", "In", "In", "As", "As", "As", "As", "As", "In", "In", "In", "In", "In", "As", "As", "As", "As", "As", "In", "In", "In", "In", "In", "As", "As", "As", "As", "As", "In", "In", "In", "In", "In", "As", "As", "As", "As", "As", "In", "In", "In", "In", "In", "As", "As", "As", "As", "As", "In", "In", "In", "In", "In", "As", "As", "Ti", "As", "As", "As", "As", "Ti", "Ti", "Ti", "Ti", "Sb", "Sb", "Sb", "Sb", "Sb", "Sb", "Sb", "Sb", "Ti", "Ti", "Ti", "Ti", "Sb", "Sb", "Sb", "Sb", "Sb", "Sb", "Sb", "Sb", "Ti", "Ti", "Ti", "Ti", "Sb", "Sb", "Sb", "Sb", "Sb", "Sb", "Sb", "Sb"], "cartesian_positions_angstrom": [[-6.524, 6.306, -17.406], [-0.066, 8.44, -17.311], [-4.39, 10.618, -17.203], [-2.241, 4.079, -17.237], [-0.353, 5.809, -16.048], [-0.415, 2.18, -16.004], [-3.953, 6.043, -15.975], [-6.758, 3.75, -15.826], [2.374, 8.107, -15.789], [-2.623, 8.668, -15.733], [2.283, 4.567, -15.706], [-4.168, 2.361, -15.755], [-6.483, 6.299, -14.675], [-0.151, 8.288, -14.54], [-0.07, 0.011, -13.965], [-4.511, 10.616, -13.073], [0.144, 6.162, -13.086], [0.03, 10.396, -13.081], [-4.602, 6.815, -12.914], [0.326, 2.301, -12.798], [-6.456, 8.559, -12.791], [-2.262, 10.721, -11.663], [-2.167, 6.523, -11.704], [-2.13, 2.294, -11.612], [2.148, 6.864, -11.391], [-6.362, 6.258, -10.982], [-2.19, 4.414, -10.042], [-2.146, 8.614, -10.032], [2.17, 4.442, -9.941], [-6.452, 4.02, -9.781], [2.171, 8.905, -9.839], [-0.034, 4.366, -8.473], [-4.276, 8.639, -8.456], [-0.053, 8.656, -8.418], [-4.237, 4.282, -8.36], [-8.636, 4.32, -8.314], [0.006, 10.776, -6.844], [-4.316, 6.485, -6.894], [-4.322, 10.763, -6.863], [0.005, 2.217, -6.886], [-0.005, 6.492, -6.891], [2.16, 6.478, -5.344], [-2.16, 2.16, -5.344], [-2.16, 6.478, -5.344], [-2.16, 10.797, -5.344], [-6.478, 6.478, -5.344], [2.16, 8.638, -3.818], [-2.16, 4.319, -3.818], [-2.16, 8.638, -3.818], [-6.478, 4.319, -3.818], [2.16, 4.319, -3.818], [-4.319, 8.638, -2.29], [0.0, 0.0, -2.29], [0.0, 4.319, -2.29], [0.0, 8.638, -2.29], [-4.319, 4.319, -2.29], [-4.319, 10.797, -0.764], [0.0, 2.16, -0.764], [0.0, 6.478, -0.764], [-4.319, 2.16, -0.764], [-4.319, 6.478, -0.764], [-2.16, 6.478, 0.764], [-2.16, 10.797, 0.764], [-6.478, 6.478, 0.764], [2.16, 6.478, 0.764], [-2.16, 2.16, 0.764], [-2.16, 8.638, 2.29], [-6.478, 4.319, 2.29], [2.16, 4.319, 2.29], [2.16, 8.638, 2.29], [-2.16, 4.319, 2.29], [0.0, 4.319, 3.818], [0.0, 8.638, 3.818], [-4.319, 4.319, 3.818], [-4.319, 8.638, 3.818], [4.319, 8.638, 3.818], [0.0, 6.478, 5.344], [-4.319, 2.16, 5.344], [-4.319, 6.478, 5.344], [-4.319, 10.797, 5.344], [0.0, 2.16, 5.344], [-6.506, 6.512, 6.909], [2.194, 6.551, 6.974], [-2.135, 2.146, 6.895], [-2.163, 6.462, 6.805], [-2.189, 10.724, 6.827], [-6.778, 4.235, 8.303], [-2.111, 4.358, 8.359], [-2.344, 8.562, 8.372], [-6.414, 8.655, 8.486], [2.463, 8.747, 8.606], [0.002, 8.826, 9.418], [-4.465, 4.035, 9.464], [0.051, 4.84, 9.96], [-4.384, 7.974, 10.173], [-7.983, 4.079, 10.772], [0.016, 10.744, 11.347], [1.065, 6.988, 11.57], [2.225, 9.35, 11.624], [-3.205, 9.984, 11.581], [-5.248, 5.694, 11.477], [-0.84, 2.982, 11.676], [-2.162, 6.41, 11.689], [-0.969, 8.556, 12.601], [-3.153, 4.165, 12.639], [-5.352, 10.766, 12.766], [-7.42, 6.258, 12.78], [-5.644, 8.135, 13.974], [3.614, 8.862, 14.116], [0.96, 10.138, 14.17], [-3.021, 6.818, 14.196], [-5.763, 4.333, 14.114], [0.689, 6.532, 14.276], [-0.588, 3.93, 14.249], [-2.778, 10.413, 14.256], [-1.026, 8.476, 15.512], [-3.192, 4.15, 15.532], [-5.35, 10.627, 15.581], [-7.475, 6.315, 15.57], [-1.451, 2.23, 17.066], [-3.611, 8.691, 17.035], [-3.402, 12.368, 17.019], [-1.275, 5.882, 17.044], [1.374, 4.581, 17.046], [-0.783, 11.054, 17.036], [-4.906, 6.06, 17.024], [1.555, 8.261, 17.026], [-7.506, 6.306, 18.434], [-1.025, 8.463, 18.411], [-3.188, 4.152, 18.469], [-5.346, 10.639, 18.448], [-5.788, 4.39, 19.878], [0.726, 6.542, 19.902], [0.882, 10.216, 19.909], [-5.602, 8.063, 19.889], [-2.977, 6.755, 19.928], [3.511, 8.88, 19.894], [-0.615, 3.891, 19.945], [-2.792, 10.408, 19.867]]}}, {"contact_face": "(101)", "contact_strains_percent": [-2.5, -3.3], "area_angstrom2": 111.9, "formula": "As52In48Sb48Ti25", "electron_barrier_eV": -0.33, "hole_barrier_eV": 0.58, "interface_energy_J_per_m2": 0.79, "k_mesh": [4, 2, 1], "largest_force_eV_per_angstrom": 0.116, "relaxation_settled": true, "thickest_mixed_layer_angstrom": 0.0, "contact_atoms": 73, "contact_atoms_over_3.6_angstrom_from_the_semiconductors": 48, "structure_from_the_learned_potential": {"lattice_angstrom": [[8.638, 0.0, 0.0], [0.0, 12.957, 0.0], [1.304, 6.137, 39.863]], "species": ["Sb", "Sb", "Sb", "Sb", "Ti", "Ti", "Ti", "Ti", "Sb", "Sb", "Sb", "Sb", "Sb", "Sb", "Sb", "Sb", "Ti", "Ti", "Ti", "Sb", "Ti", "Sb", "Sb", "Sb", "Ti", "As", "As", "As", "As", "As", "As", "In", "In", "In", "In", "In", "In", "As", "As", "As", "As", "As", "As", "In", "In", "In", "In", "In", "In", "As", "As", "As", "As", "As", "As", "In", "In", "In", "In", "In", "In", "As", "As", "As", "As", "As", "As", "In", "In", "In", "In", "In", "In", "As", "As", "As", "As", "As", "As", "In", "In", "In", "In", "In", "In", "As", "As", "As", "As", "As", "As", "In", "In", "In", "In", "In", "In", "As", "As", "As", "As", "As", "As", "In", "In", "In", "In", "In", "In", "As", "As", "As", "As", "As", "As", "In", "In", "In", "In", "In", "In", "As", "As", "As", "Sb", "As", "Sb", "Sb", "Sb", "Ti", "Ti", "Ti", "Sb", "Ti", "Sb", "Sb", "Sb", "Sb", "Sb", "Sb", "Sb", "Ti", "Ti", "Ti", "Ti", "Sb", "Sb", "Sb", "Sb", "Sb", "Sb", "Sb", "Sb", "Ti", "Ti", "Ti", "Ti", "Sb", "Sb", "Sb", "Sb", "Sb", "Sb", "Sb", "Sb", "Ti", "Ti", "Ti", "Ti", "Sb", "Sb", "Sb", "Sb"], "cartesian_positions_angstrom": [[0.28, 1.546, -17.969], [4.601, 4.774, -17.935], [4.606, 11.258, -17.923], [0.33, 8.028, -17.941], [6.358, 9.02, -17.679], [6.278, 2.558, -17.579], [1.985, 5.801, -17.555], [1.981, 12.318, -17.54], [7.912, 11.334, -17.113], [7.997, 4.794, -16.975], [3.668, 1.559, -16.926], [3.77, 8.034, -16.848], [2.025, 10.191, -15.848], [6.444, 6.846, -15.702], [2.083, 3.592, -15.665], [6.396, 0.336, -15.678], [8.139, 2.433, -15.296], [8.143, 9.089, -15.305], [3.809, 5.759, -15.227], [5.569, 9.953, -15.028], [3.88, 12.261, -14.961], [5.547, 3.565, -14.793], [1.198, 6.899, -14.758], [1.156, 0.148, -14.504], [3.352, 8.814, -13.904], [4.425, 1.618, -13.276], [8.59, 10.84, -13.289], [0.05, 3.062, -12.873], [4.26, 6.684, -12.892], [0.054, 5.581, -12.713], [4.109, 10.955, -12.716], [2.312, 2.215, -11.645], [6.455, 2.156, -11.535], [6.51, 10.896, -11.516], [6.442, 6.427, -11.423], [1.85, 10.779, -11.359], [2.187, 6.328, -11.244], [6.527, 8.674, -10.016], [2.086, 0.071, -10.013], [6.519, 0.045, -9.94], [6.419, 4.271, -9.903], [2.076, 8.598, -9.89], [2.289, 4.162, -9.804], [4.285, -0.008, -8.48], [4.336, 8.669, -8.468], [0.009, 4.276, -8.442], [0.005, 0.04, -8.376], [8.579, 8.622, -8.341], [4.373, 4.302, -8.248], [4.324, 2.092, -6.853], [4.327, 6.534, -6.876], [4.319, 10.807, -6.913], [-0.002, 2.172, -6.853], [-0.006, 6.432, -6.885], [-0.0, 10.812, -6.877], [6.478, 10.797, -5.344], [6.478, 2.16, -5.344], [6.478, 6.478, -5.344], [2.16, 10.797, -5.344], [2.16, 2.16, -5.344], [2.16, 6.478, -5.344], [6.478, 0.0, -3.818], [6.478, 4.319, -3.818], [6.478, 8.638, -3.818], [2.16, 0.0, -3.818], [2.16, 4.319, -3.818], [2.16, 8.638, -3.818], [0.0, 8.638, -2.29], [0.0, 0.0, -2.29], [0.0, 4.319, -2.29], [4.319, 8.638, -2.29], [4.319, 0.0, -2.29], [4.319, 4.319, -2.29], [0.0, 10.797, -0.764], [0.0, 2.16, -0.764], [0.0, 6.478, -0.764], [4.319, 10.797, -0.764], [4.319, 2.16, -0.764], [4.319, 6.478, -0.764], [2.16, 6.478, 0.764], [2.16, 10.797, 0.764], [2.16, 2.16, 0.764], [6.478, 6.478, 0.764], [6.478, 10.797, 0.764], [6.478, 2.16, 0.764], [2.16, 8.638, 2.29], [2.16, 0.0, 2.29], [2.16, 4.319, 2.29], [6.478, 8.638, 2.29], [6.478, 0.0, 2.29], [6.478, 4.319, 2.29], [4.319, 4.319, 3.818], [4.319, 8.638, 3.818], [4.319, 0.0, 3.818], [0.0, 4.319, 3.818], [0.0, 8.638, 3.818], [0.0, 0.0, 3.818], [4.319, 6.478, 5.344], [4.319, 10.797, 5.344], [4.319, 2.16, 5.344], [0.0, 6.478, 5.344], [0.0, 10.797, 5.344], [0.0, 2.16, 5.344], [6.466, 2.231, 6.886], [6.504, 6.486, 6.826], [6.455, 10.818, 6.883], [2.178, 2.111, 6.888], [2.14, 6.526, 6.832], [2.167, 10.718, 6.831], [2.418, 4.367, 8.314], [6.352, 8.607, 8.364], [2.036, 8.635, 8.453], [6.292, 0.057, 8.425], [2.103, 12.82, 8.405], [6.589, 4.396, 8.456], [0.262, 4.365, 9.74], [8.488, 12.715, 9.815], [4.444, 5.176, 9.867], [4.189, 8.145, 9.937], [8.447, 8.624, 9.926], [4.174, 12.634, 10.036], [0.47, 1.983, 11.101], [4.869, 10.423, 11.418], [0.183, 6.457, 11.597], [7.6, 10.766, 11.799], [4.599, 3.412, 11.857], [2.776, 1.422, 12.432], [2.582, 7.494, 12.501], [6.992, 4.512, 12.788], [0.078, 8.601, 13.184], [4.26, 12.032, 13.236], [4.377, 5.477, 13.354], [1.746, 10.871, 13.514], [8.677, 2.352, 13.482], [6.179, 1.044, 13.634], [6.078, 7.672, 13.596], [1.857, 4.389, 13.837], [4.55, 9.679, 14.908], [0.188, 12.851, 14.95], [4.627, 3.102, 15.128], [0.26, 6.376, 15.125], [1.937, 8.633, 15.459], [6.279, 5.39, 15.544], [1.974, 2.108, 15.594], [6.214, 11.869, 15.634], [7.922, 9.663, 15.848], [3.619, 12.868, 15.97], [3.676, 6.439, 16.003], [8.001, 3.183, 16.11], [6.45, 1.184, 17.396], [2.099, 10.894, 17.292], [6.443, 7.692, 17.303], [2.136, 4.433, 17.343], [8.136, 5.461, 17.833], [3.83, 2.186, 17.82], [8.15, 11.912, 17.77], [3.815, 8.707, 17.76], [5.519, 4.431, 18.278], [1.222, 1.166, 18.274], [5.525, 10.902, 18.278], [1.202, 7.683, 18.227], [8.335, 3.176, 19.595], [4.002, 12.886, 19.636], [8.31, 9.655, 19.585], [4.008, 6.431, 19.609], [1.398, 5.419, 20.07], [5.698, 2.164, 20.084], [1.384, 11.864, 20.087], [5.697, 8.638, 20.068], [7.409, 6.425, 20.534], [3.093, 3.195, 20.515], [7.403, 12.875, 20.501], [3.098, 9.654, 20.534]]}, "structure_relaxed_in_r2scan": {"lattice_angstrom": [[8.638, 0.0, 0.0], [0.0, 12.957, 0.0], [1.222, 6.125, 39.875]], "species": ["Sb", "Sb", "Sb", "Sb", "Ti", "Ti", "Ti", "Ti", "Sb", "Sb", "Sb", "Sb", "Sb", "Sb", "Sb", "Sb", "Ti", "Ti", "Ti", "Sb", "Ti", "Sb", "Sb", "Sb", "Ti", "As", "As", "As", "As", "As", "As", "In", "In", "In", "In", "In", "In", "As", "As", "As", "As", "As", "As", "In", "In", "In", "In", "In", "In", "As", "As", "As", "As", "As", "As", "In", "In", "In", "In", "In", "In", "As", "As", "As", "As", "As", "As", "In", "In", "In", "In", "In", "In", "As", "As", "As", "As", "As", "As", "In", "In", "In", "In", "In", "In", "As", "As", "As", "As", "As", "As", "In", "In", "In", "In", "In", "In", "As", "As", "As", "As", "As", "As", "In", "In", "In", "In", "In", "In", "As", "As", "As", "As", "As", "As", "In", "In", "In", "In", "In", "In", "As", "As", "As", "Sb", "As", "Sb", "Sb", "Sb", "Ti", "Ti", "Ti", "Sb", "Ti", "Sb", "Sb", "Sb", "Sb", "Sb", "Sb", "Sb", "Ti", "Ti", "Ti", "Ti", "Sb", "Sb", "Sb", "Sb", "Sb", "Sb", "Sb", "Sb", "Ti", "Ti", "Ti", "Ti", "Sb", "Sb", "Sb", "Sb", "Sb", "Sb", "Sb", "Sb", "Ti", "Ti", "Ti", "Ti", "Sb", "Sb", "Sb", "Sb"], "cartesian_positions_angstrom": [[0.308, 1.543, -18.004], [4.607, 4.764, -17.988], [4.641, 11.252, -17.999], [0.362, 8.034, -17.98], [6.38, 9.026, -17.701], [6.3, 2.561, -17.62], [2.01, 5.805, -17.578], [2.022, 12.328, -17.586], [7.946, 11.333, -17.172], [8.033, 4.781, -17.017], [3.699, 1.564, -16.995], [3.793, 8.013, -16.899], [2.027, 10.235, -15.87], [6.466, 6.834, -15.742], [2.097, 3.568, -15.692], [6.411, 0.306, -15.706], [8.134, 2.4, -15.328], [8.16, 9.074, -15.304], [3.823, 5.723, -15.244], [5.61, 9.934, -15.054], [3.902, 12.229, -14.971], [5.569, 3.537, -14.802], [1.226, 6.877, -14.812], [1.195, 0.152, -14.446], [3.392, 8.812, -14.0], [4.466, 1.597, -13.255], [8.572, 10.861, -13.261], [0.04, 3.084, -12.895], [4.208, 6.653, -12.89], [0.034, 5.618, -12.734], [4.07, 10.919, -12.704], [2.315, 2.227, -11.688], [6.488, 2.166, -11.522], [6.481, 10.924, -11.526], [6.419, 6.468, -11.458], [1.841, 10.775, -11.344], [2.152, 6.333, -11.244], [6.515, 8.694, -10.006], [2.071, 0.094, -10.001], [6.508, 0.055, -9.91], [6.408, 4.302, -9.908], [2.054, 8.591, -9.865], [2.276, 4.16, -9.808], [4.268, 0.0, -8.486], [4.323, 8.671, -8.477], [-0.002, 4.279, -8.458], [0.001, 0.044, -8.367], [8.572, 8.617, -8.334], [4.367, 4.312, -8.258], [4.322, 2.101, -6.845], [4.323, 6.54, -6.865], [4.315, 10.812, -6.906], [-0.007, 2.183, -6.843], [-0.011, 6.427, -6.873], [-0.003, 10.812, -6.864], [6.478, 10.797, -5.344], [6.478, 2.16, -5.344], [6.478, 6.478, -5.344], [2.16, 10.797, -5.344], [2.16, 2.16, -5.344], [2.16, 6.478, -5.344], [6.478, 0.0, -3.818], [6.478, 4.319, -3.818], [6.478, 8.638, -3.818], [2.16, 0.0, -3.818], [2.16, 4.319, -3.818], [2.16, 8.638, -3.818], [0.0, 8.638, -2.29], [0.0, 0.0, -2.29], [0.0, 4.319, -2.29], [4.319, 8.638, -2.29], [4.319, 0.0, -2.29], [4.319, 4.319, -2.29], [0.0, 10.797, -0.764], [0.0, 2.16, -0.764], [0.0, 6.478, -0.764], [4.319, 10.797, -0.764], [4.319, 2.16, -0.764], [4.319, 6.478, -0.764], [2.16, 6.478, 0.764], [2.16, 10.797, 0.764], [2.16, 2.16, 0.764], [6.478, 6.478, 0.764], [6.478, 10.797, 0.764], [6.478, 2.16, 0.764], [2.16, 8.638, 2.29], [2.16, 0.0, 2.29], [2.16, 4.319, 2.29], [6.478, 8.638, 2.29], [6.478, 0.0, 2.29], [6.478, 4.319, 2.29], [4.319, 4.319, 3.818], [4.319, 8.638, 3.818], [4.319, 0.0, 3.818], [0.0, 4.319, 3.818], [0.0, 8.638, 3.818], [0.0, 0.0, 3.818], [4.319, 6.478, 5.344], [4.319, 10.797, 5.344], [4.319, 2.16, 5.344], [0.0, 6.478, 5.344], [0.0, 10.797, 5.344], [0.0, 2.16, 5.344], [6.474, 2.253, 6.898], [6.506, 6.49, 6.853], [6.463, 10.824, 6.896], [2.168, 2.128, 6.904], [2.142, 6.534, 6.848], [2.165, 10.732, 6.845], [2.443, 4.377, 8.309], [6.344, 8.632, 8.366], [2.064, 8.654, 8.446], [6.29, 0.077, 8.408], [2.078, 12.839, 8.412], [6.593, 4.4, 8.466], [0.289, 4.416, 9.743], [8.464, 12.766, 9.846], [4.452, 5.284, 9.885], [4.2, 8.173, 9.987], [8.472, 8.624, 9.902], [4.172, 12.691, 10.037], [0.48, 2.05, 11.099], [4.878, 10.516, 11.418], [0.187, 6.513, 11.578], [7.598, 10.746, 11.759], [4.57, 3.449, 11.796], [2.806, 1.425, 12.322], [2.642, 7.593, 12.593], [6.968, 4.489, 12.798], [0.063, 8.593, 13.212], [4.223, 12.072, 13.335], [4.372, 5.434, 13.378], [1.748, 10.839, 13.558], [8.622, 2.342, 13.5], [6.154, 1.019, 13.636], [6.077, 7.627, 13.6], [1.838, 4.36, 13.816], [4.561, 9.639, 14.944], [0.218, 12.836, 14.989], [4.638, 3.064, 15.147], [0.268, 6.348, 15.148], [1.961, 8.596, 15.473], [6.307, 5.346, 15.57], [2.005, 2.069, 15.585], [6.268, 11.822, 15.652], [7.963, 9.626, 15.902], [3.667, 12.835, 16.03], [3.673, 6.408, 15.99], [8.027, 3.157, 16.138], [6.462, 1.168, 17.407], [2.114, 10.878, 17.323], [6.447, 7.675, 17.314], [2.138, 4.419, 17.331], [8.144, 5.44, 17.84], [3.831, 2.176, 17.832], [8.169, 11.901, 17.804], [3.817, 8.686, 17.763], [5.521, 4.418, 18.281], [1.206, 1.154, 18.266], [5.513, 10.887, 18.28], [1.201, 7.668, 18.235], [8.32, 3.147, 19.598], [3.982, 12.864, 19.639], [8.289, 9.63, 19.586], [3.989, 6.414, 19.587], [1.372, 5.39, 20.048], [5.669, 2.139, 20.078], [1.348, 11.848, 20.09], [5.66, 8.613, 20.06], [7.373, 6.4, 20.5], [3.06, 3.179, 20.499], [7.358, 12.843, 20.504], [3.045, 9.626, 20.498]]}}], "notes_on_the_results": {"notes": ["in cell 1 the two interfaces together are rich in the semiconductor's anions, as the search could choose among a face's endings and add atoms; a real contact with fewer to draw on could have another barrier", "at electron barriers under 0.11 eV the Fermi level is inside r²SCAN's own conduction band, whose electrons may hold the barrier up", "the search could add or remove atoms at the chemical potentials given, as if from a reservoir, and the interface energy includes what that gained; had the two crystals been their only source, with pure elements left over, the same cells would give 1.09 J/m², or less if those elements reacted in turn"]}, "run_times": ["structure search with the learned potential PET-MAD, 3 runs (139 to 173 atoms): 651 to 966 s each on 16 vCPUs (AMD EPYC).", "r²SCAN relaxation in our DFT code (139 atoms): 320 s on 16 vCPUs (Intel Xeon).", "r²SCAN single point in our DFT code (139 atoms): 323 s on 60 vCPUs (AMD EPYC).", "r²SCAN relaxation in our DFT code (173 atoms): 156 s on 60 vCPUs (AMD EPYC).", "r²SCAN single point in our DFT code (173 atoms): 345 s on 60 vCPUs (Intel Xeon)."]}